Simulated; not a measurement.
{"formula": "Ca2Cu5Au5", "space_group": "Pmmm", "property": "Mössbauer parameters", "of": {"nucleus": "197Au"}, "method": {"name": "r²SCAN", "program": "dft", "known_error": "Those of linear gold(I) were 11 to 38% too small, and those of square-planar gold(III) up to 1.9 mm/s off, most of all where the measured one is near zero."}, "notes": ["Spin–orbit coupling is left out, which can move the gradients at and beside Au. In our tests it moved some heavy elements' by next to nothing, and Bi's in Bi₂Se₃ by over half.", "The line was fitted to shifts from −1.47 to +2.45 mm/s, so one outside that range may be further off."], "structure": {"cell": {"a": 4.351, "b": 5.177, "c": 9.354}, "sites": [["Ca", "1a", 0, 0, 0], ["Ca", "1g", 0, 0.5, 0.5], ["Cu", "1d", 0.5, 0, 0.5], ["Cu", "4v", 0.5, 0.2489, 0.2598], ["Au", "1f", 0.5, 0.5, 0], ["Au", "2q", 0, 0, 0.3352], ["Au", "2r", 0, 0.5, 0.1834]], "relaxed_in": "r²SCAN", "starting_structure": "a calculated one from the Alexandria database"}, "values": {"sites": {"Au1": {"isomer_shift_mm_per_s": null, "quadrupole_splitting_mm_per_s": 3.19, "Vzz_1e21_V_per_m2": 28.6, "asymmetry": 0.58, "Vzz_axis": "along b"}, "Au2": {"isomer_shift_mm_per_s": null, "quadrupole_splitting_mm_per_s": -2.27, "Vzz_1e21_V_per_m2": -21.2, "asymmetry": 0.22, "Vzz_axis": "along a"}, "Au3": {"isomer_shift_mm_per_s": null, "quadrupole_splitting_mm_per_s": -2.29, "Vzz_1e21_V_per_m2": -21.0, "asymmetry": 0.4, "Vzz_axis": "along a"}}}, "ground_state": {"method": "r²SCAN", "program": "dft", "energy_above_hull_meV_per_atom": 28, "magnetic_order": "none"}, "notes_on_the_results": {"notes": ["The parameters are for atoms at rest. Velocities are for the γ ray of 77.3 keV. The splitting has the sign of eQVzz, for the ground level's tabulated quadrupole moment Q of +547 mb (Stone, IAEA, INDC(NDS)-0833, 2021). A site's number counts its element's sites in the structure's order.", "At Au1 the isomer shift comes out as +2.70 mm/s.", "At Au2 the isomer shift comes out as +3.59 mm/s.", "At Au3 the isomer shift comes out as +3.34 mm/s.", "By Löwdin's projections in the DFT code, Au1's d orbitals hold 9.74 electrons, and dxy + dx²−y² − (dxz + dyz)/2 − dz² is −0.03, with z along the axis of Vzz; Au2's d orbitals hold 9.72 electrons, and dxy + dx²−y² − (dxz + dyz)/2 − dz² is +0.02, with z along the axis of Vzz; Au3's d orbitals hold 9.72 electrons, and dxy + dx²−y² − (dxz + dyz)/2 − dz² is +0.02, with z along the axis of Vzz. These counts move charge from anions to cations, so they compare only between sites with like neighbours, and to about 0.03 electron. A positive imbalance makes Vzz more positive, but uneven p orbitals, which aren't counted, often outweigh it.", "The isomer shift is against a source in Pt, from the density at the nucleus by a straight line that is fitted to the measured shifts of 12 sites. It misses those by nearly a fifth of their range, so the shift isn't given as a value."]}, "run_times": {"this_property": ["r²SCAN single point with electric field gradients (12 atoms, 880 k-points): 2.8 min on 4 vCPUs (Intel Xeon).", "r²SCAN single point with electric field gradients on a coarser k-mesh as a check (12 atoms, 432 k-points): 65 s on 4 vCPUs (Intel Xeon).", "r²SCAN single point (12 atoms, 432 k-points): 17 s on 16 vCPUs (Intel Xeon).", "Together these used 20 vCPU-minutes."]}}